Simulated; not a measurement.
{"material": "amorphous Al₆₉B₂₃Si₈ oxide", "family": "silicate glasses and oxynitrides", "design": {"base": "Al", "second": "B", "second_percent": 23, "third": "Si", "third_percent": 8, "fourth": null, "fourth_percent": 0, "nitrogen": 0}, "nominal_atomic_percent": {"Al": 27.17, "B": 9.06, "O": 60.63, "Si": 3.15}, "method": "One cell of this glass, which learned potentials quenched from the melt and DFT then relaxed. One cell's values scatter about the glass's. Springs kept the hot anions from pairing. So fast a quench leaves more disorder than a real glass has, and the composition may really crystallise or unmix. VASP then calculated the cells in r²SCAN+rVV10 at one k-point, without spin. A cell counts as relaxed if no force is over 0.15 eV/Å. A learned potential proposes how the ions follow a strain or a field, and directions in which it slides are pinned. That can leave one cell's modulus a fifth too high. The moduli are Voigt's averages, an upper bound. Neighbours are counted within 1.32 times the cation's usual distance to its three nearest anions, and their means are over the cations. The mean bond length averages each kind of bond's median. The formation energy is from the elements' crystals and molecules, whose runs had their own cutoff and k-meshes, with no correction. The electrons' responses are plain r²SCAN's. The spectrum is of independent electrons on a finer mesh, with the empty bands raised by HSE06's shift. Tauc's line is fitted where α is 30,000 to 200,000 per cm, and no gap is given where it ends well below the cells' lowest transitions. The index is at 633 nm, from ε∞ in a finite field, with that spectrum's dispersion.", "check_against_measurements": {"summary": "Against measurements on dense films and bulk glasses of oxides and oxynitrides, this method's mean error, and its root-mean-square error in a change, were: density 1% low and 5% (45 cases); Young's modulus 18% low and 21% (29 cases); index 1% high and 3% (34 cases); dielectric constant κ 3% low and 37% (76 cases); Tauc gap 13% low and 23% (31 cases, and 1 with no value). Over amorphous materials of all sorts, they were 1% high and 2% for 50 bond lengths, and 1% high and 13% for 53 coordination numbers. No formation energy or thermal conductivity was compared.", "properties": {"density": {"bar": "met", "least_change_taken_as_resolved": "12%"}, "Young's modulus": {"bar": "missed, with an error in a change of 21% (23% among films), against a bar of 11% and 64% for predicting no change", "least_change_taken_as_resolved": "26%"}, "refractive index": {"bar": "missed, with an error in a change of 4.1% among films, against a bar of 3.5% and 19% for predicting no change", "least_change_taken_as_resolved": "7%"}, "dielectric constant κ": {"bar": "missed, with an error in a change of 37% (45% among films), against a bar of 15% and 90% for predicting no change", "least_change_taken_as_resolved": "57%"}, "Tauc gap": {"bar": "missed, with an error in a change of 23%, against a bar of 9% and 39% for predicting no change", "least_change_taken_as_resolved": "26%"}, "mean bond length": {"bar": "missed, with an error in a change of 2.7% among films, against a bar of 2% and 22% for predicting no change", "least_change_taken_as_resolved": "4%"}, "mean coordination number": {"bar": "missed, with an error in a change of 13% (15% among films), against a bar of 10% and 69% for predicting no change", "least_change_taken_as_resolved": "17%"}}}, "atoms_in_the_cell": {"Al": 27, "B": 9, "O": 60, "Si": 3}, "density_g_per_cm3": 2.771, "youngs_modulus_gpa": 106.92, "mean_coordination": 4.128, "mean_bond_length_angstrom": 1.709, "formation_energy_ev_per_atom": -3.032, "static_dielectric_constant": 6.707, "refractive_index": 1.61, "tauc_gap_ev": 6.087, "bulk_modulus_gpa": 82.202, "shear_modulus_gpa": 41.661, "electronic_dielectric_constant": 2.557, "hse06_gap_between_levels_at_gamma_ev": 5.843, "failures": [], "structure_from_the_learned_potential": {"cubic_cell_side_angstrom": 10.395, "positions_angstrom": {"Al": [[4.554, 8.17, 0.595], [4.029, 5.586, 5.346], [5.906, 2.064, 8.588], [4.819, 1.243, 5.852], [7.224, 8.542, 2.593], [2.995, 4.421, 2.678], [2.655, 7.458, 3.361], [4.977, 3.515, 1.051], [1.79, 6.516, 7.337], [2.513, 10.305, 3.964], [6.247, 2.953, 3.298], [0.657, 1.4, 7.823], [6.496, 5.926, 2.291], [0.348, 3.971, 3.411], [3.877, 8.552, 6.119], [2.418, 2.716, 5.209], [9.51, 9.629, 1.042], [5.427, 7.086, 8.658], [2.897, 5.417, 9.945], [7.276, 9.493, 9.503], [9.855, 7.818, 8.891], [3.011, 3.428, 7.621], [6.251, 0.57, 1.0], [9.064, 9.604, 6.611], [1.995, 9.43, 8.536], [6.611, 4.572, 9.594], [7.225, 5.839, 4.738]], "B": [[9.131, 5.31, 10.208], [9.498, 7.18, 6.164], [0.637, 5.46, 1.138], [2.611, 1.701, 9.739], [9.779, 5.047, 6.05], [2.071, 8.635, 0.767], [6.084, 9.244, 6.992], [3.603, 0.417, 1.323], [9.17, 1.813, 2.322]], "O": [[7.514, 6.943, 3.367], [9.477, 4.347, 7.229], [4.582, 2.08, 7.39], [2.977, 9.546, 7.162], [6.274, 4.892, 0.923], [6.999, 4.545, 3.498], [4.753, 10.028, 1.25], [3.303, 1.198, 4.943], [0.792, 10.053, 4.084], [3.452, 4.459, 0.933], [5.905, 8.407, 9.711], [9.745, 2.166, 8.607], [4.098, 6.721, 9.801], [1.667, 2.446, 6.78], [6.473, 0.738, 9.625], [9.547, 8.335, 5.227], [8.032, 1.692, 3.223], [1.969, 3.26, 3.658], [3.465, 3.99, 5.91], [2.56, 5.138, 8.176], [1.782, 0.774, 9.113], [5.376, 3.3, 9.697], [0.147, 10.198, 7.371], [3.365, 5.878, 3.7], [1.183, 7.806, 8.428], [2.746, 0.365, 2.317], [7.408, 9.624, 1.085], [7.266, 2.897, 7.884], [5.671, 5.962, 5.398], [6.067, 2.154, 1.668], [1.224, 5.092, 2.317], [10.215, 4.332, 4.974], [6.129, 1.799, 4.723], [4.604, 3.606, 2.902], [9.465, 0.922, 1.375], [7.243, 9.58, 7.624], [5.402, 10.009, 6.084], [3.486, 1.422, 0.361], [3.367, 8.776, 4.382], [9.071, 7.897, 7.319], [9.834, 2.943, 2.455], [5.738, 7.502, 1.843], [9.144, 6.395, 9.49], [2.928, 7.941, 1.665], [9.675, 5.21, 1.053], [8.649, 6.052, 5.732], [9.041, 9.151, 9.723], [6.698, 9.81, 3.669], [2.611, 2.946, 9.257], [0.948, 7.474, 3.563], [2.874, 9.032, 10.102], [6.35, 5.712, 8.396], [8.378, 0.419, 5.551], [8.41, 4.186, 9.693], [0.295, 6.295, 6.388], [9.179, 8.851, 2.664], [3.147, 6.876, 6.255], [1.328, 5.925, 0.099], [5.371, 8.068, 7.151], [0.767, 8.9, 0.849]], "Si": [[10.353, 8.692, 3.815], [8.769, 3.342, 8.228], [7.388, 0.682, 4.349]]}}, "structure_relaxed_by_dft": {"cubic_cell_side_angstrom": 10.387, "positions_angstrom": {"Al": [[4.545, 8.161, 0.588], [4.032, 5.579, 5.341], [5.91, 2.064, 8.566], [4.803, 1.248, 5.838], [7.211, 8.527, 2.584], [3.002, 4.412, 2.674], [2.654, 7.442, 3.354], [4.97, 3.497, 1.045], [1.801, 6.523, 7.332], [2.499, 10.302, 3.961], [6.262, 2.937, 3.284], [0.658, 1.402, 7.83], [6.475, 5.92, 2.3], [0.355, 3.976, 3.41], [3.873, 8.549, 6.105], [2.394, 2.717, 5.204], [9.499, 9.616, 1.034], [5.411, 7.074, 8.64], [2.893, 5.393, 9.927], [7.267, 9.482, 9.487], [9.848, 7.819, 8.899], [3.018, 3.43, 7.607], [6.244, 0.562, 0.986], [9.055, 9.593, 6.618], [1.989, 9.432, 8.53], [6.601, 4.581, 9.596], [7.229, 5.825, 4.73]], "B": [[9.105, 5.331, 10.23], [9.495, 7.17, 6.161], [0.636, 5.461, 1.14], [2.621, 1.719, 9.74], [9.793, 5.04, 6.058], [2.063, 8.609, 0.754], [6.079, 9.237, 6.978], [3.597, 0.415, 1.324], [9.16, 1.826, 2.323]], "O": [[7.507, 6.935, 3.364], [9.492, 4.361, 7.253], [4.578, 2.086, 7.377], [2.976, 9.535, 7.157], [6.262, 4.894, 0.925], [6.994, 4.536, 3.494], [4.747, 10.012, 1.242], [3.285, 1.199, 4.938], [0.778, 10.05, 4.082], [3.453, 4.454, 0.932], [5.893, 8.397, 9.688], [9.757, 2.18, 8.634], [4.087, 6.707, 9.784], [1.666, 2.441, 6.784], [6.458, 0.732, 9.602], [9.532, 8.333, 5.226], [8.015, 1.713, 3.232], [1.97, 3.25, 3.642], [3.454, 3.987, 5.894], [2.566, 5.138, 8.155], [1.793, 0.784, 9.113], [5.385, 3.297, 9.682], [0.15, 10.186, 7.386], [3.376, 5.87, 3.694], [1.182, 7.802, 8.424], [2.731, 0.344, 2.311], [7.4, 9.609, 1.078], [7.281, 2.879, 7.864], [5.673, 5.961, 5.39], [6.075, 2.145, 1.652], [1.236, 5.095, 2.317], [10.239, 4.303, 4.992], [6.112, 1.793, 4.716], [4.607, 3.586, 2.895], [9.45, 0.91, 1.399], [7.246, 9.565, 7.608], [5.391, 10.009, 6.075], [3.494, 1.437, 0.374], [3.357, 8.77, 4.371], [9.072, 7.879, 7.323], [9.82, 2.961, 2.451], [5.734, 7.497, 1.834], [9.093, 6.431, 9.53], [2.919, 7.912, 1.657], [9.654, 5.236, 1.085], [8.656, 6.035, 5.718], [9.031, 9.165, 9.704], [6.707, 9.798, 3.67], [2.622, 2.963, 9.247], [0.948, 7.468, 3.565], [2.876, 9.025, 10.091], [6.345, 5.705, 8.38], [8.374, 0.422, 5.558], [8.398, 4.196, 9.695], [0.314, 6.292, 6.382], [9.169, 8.832, 2.654], [3.15, 6.874, 6.24], [1.315, 5.895, 0.075], [5.362, 8.061, 7.139], [0.753, 8.872, 0.826]], "Si": [[10.336, 8.683, 3.813], [8.773, 3.348, 8.237], [7.382, 0.685, 4.356]]}}, "run_times": ["melt and quench on the learned potential PET-MAD-S 1.6 (with VASP's single points, to correct its pressure), 6 runs (99 to 102 atoms): 2,463 to 5,593 s each on 4 vCPUs (AMD EPYC, Intel Xeon).", "r²SCAN+rVV10 relaxation in VASP, 6 runs (99 to 102 atoms): 237 to 796 s each on 16 vCPUs (AMD EPYC).", "r²SCAN response to a field in VASP, 4 runs (99 atoms): 304 to 1,017 s each on 16 vCPUs (AMD EPYC, Intel Xeon).", "r²SCAN+rVV10 force constants in VASP, 4 runs (99 atoms): 313 to 527 s each on 16 vCPUs (Intel Xeon).", "r²SCAN+rVV10 elastic constants in VASP, 6 runs (99 to 102 atoms): 654 to 936 s each on 16 vCPUs (AMD EPYC, Intel Xeon).", "HSE06 levels in VASP, 4 runs (99 atoms): 71 to 136 s each on 16 vCPUs (AMD EPYC, Intel Xeon).", "r²SCAN optical spectrum in VASP, 4 runs (99 atoms): 184 to 662 s each on 16 vCPUs (AMD EPYC, Intel Xeon)."]}